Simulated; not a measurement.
{"formula": "As2S3", "space_group": "P2_1/c", "property": "lattice thermal conductivity", "of": {"temperature_K": 300}, "method": {"name": "the phonons' Boltzmann equation with three-phonon, four-phonon and isotope scattering, and wave-like tunnelling between branches, on forces from r²SCAN+rVV10", "program": "The DFT code, phono3py 4.13 and FourPhonon 1.3, with our own scripts for the force constants", "known_error": "In our test of r²SCAN+rVV10 near 300 K on 14 crystals of layers or chains, and none of molecules, it was typically a factor of 1.4 from the measured value, and mostly too high."}, "notes": ["The conductivity is a mean over directions, for the perfect lattice as it is at 0 K, whether or not that survives to this temperature.", "The force constants were fitted to the forces in 70 randomly displaced supercells, with Born charges found by perturbation theory with r²SCAN.", "Across weak bonds the value is the least sure: in three layered crystals, other random supercells moved it by 11 to 24%, and the ratio of the best direction to the worst by up to 37%.", "The strongest bonds set the cubic forces' share, which says little of a loosely held atom.", "The carriers' medians are weighted by the heat that each mode carries, and that of the free path needn't be the product of the other two. These medians follow whichever modes still carry the heat, so more scattering can raise them.", "The carriers' speed along a direction is only its part that way, and the figures that name no direction are of the mean.", "Branches are counted from the lowest at each wavevector.", "The phonons' mesh has 325 wavevectors, and a listed mode's share of the heat is that of all its equivalent wavevectors together. The modes nearest Γ also stand for the longer waves that the mesh misses, so their shares, and those of the lowest frequencies, depend on the mesh.", "Tunnelling between branches is in the conductivity, and is left out of the shares of the heat and of the medians.", "The grains' walls are taken to scatter every phonon. The values by axis within one grain have the bulk crystal's tunnelling.", "An element's sites are numbered in the order in which the structure lists them.", "Wavevectors q are in the reciprocal axes of the conventional cell.", "The remaining notes are on the crystal's structure and ground state.", "The gap in r²SCAN+rVV10 is typically 20 to 30% too narrow, by our tests."], "values": {"conductivity_W_per_m_K": 3.4, "conductivity_by_axis_W_per_m_K": {"a": 3.0, "b": 0.96, "c": 6.0}, "principal_conductivities_W_per_m_K": [0.96, 3.0, 6.3], "isotopically_pure_conductivity_W_per_m_K": 3.4, "conductivity_in_100_nm_grains_W_per_m_K": 2.5, "conductivity_by_axis_within_one_100_nm_grain_W_per_m_K": {"a": 2.3, "b": 0.69, "c": 4.4}, "frequency_below_which_heat_is_carried_in_100_nm_grains_cm-1": {"50%": 55, "90%": 118}, "percent_of_heat_by_the_lowest_three_branches_in_100_nm_grains": 36, "lattice_thermal_diffusivity_mm2_per_s": 2.2, "isochoric_heat_capacity_MJ_per_m3_K": 1.58, "heat_carriers": {"median_free_path_nm": 24, "median_speed_km_per_s": 1.9, "median_lifetime_ps": 12, "percent_of_heat_capacity_that_carries_half_the_heat": 2.2}, "heat_carriers_along_the_best_direction": {"median_speed_km_per_s": 1.9, "median_lifetime_ps": 11, "percent_of_heat_capacity_that_carries_half_the_heat": 1.4}, "heat_carriers_along_the_worst_direction": {"median_speed_km_per_s": 1.2, "median_lifetime_ps": 17, "percent_of_heat_capacity_that_carries_half_the_heat": 0.34}, "frequency_below_which_heat_is_carried_cm-1": {"50%": 47, "90%": 99}, "percent_of_heat_by_frequency_cm-1": {"0 to 20": 9, "20 to 40": 33, "40 to 60": 20, "60 to 80": 18, "80 to 100": 10, "100 to 120": 2, "120 to 140": 3, "over 140": 5}, "percent_of_heat_by_branch": {"1": 14, "2": 14, "3": 14, "4": 12, "5": 6, "6": 3, "7 to 60": 38}, "modes_that_carry_the_most_heat": [{"branch": 4, "at": "q = (0, 1/5, 1/5)", "equivalent_wavevectors": 4, "frequency_cm-1": 35, "speed_km_per_s": 4.6, "lifetime_ps": 32, "percent_of_heat": 3.7}, {"branch": 3, "at": "q = (1/13, 0, 0)", "equivalent_wavevectors": 2, "frequency_cm-1": 24, "speed_km_per_s": 4.4, "lifetime_ps": 44, "percent_of_heat": 2.5}, {"branch": 4, "at": "q = (0, 0, 1/5)", "equivalent_wavevectors": 2, "frequency_cm-1": 32, "speed_km_per_s": 4.8, "lifetime_ps": 29, "percent_of_heat": 1.8}, {"branch": 3, "at": "q = (1/13, 0, −1/5)", "equivalent_wavevectors": 2, "frequency_cm-1": 29, "speed_km_per_s": 4.3, "lifetime_ps": 27, "percent_of_heat": 1.5}, {"branch": 3, "at": "q = (1/13, 1/5, 0)", "equivalent_wavevectors": 4, "frequency_cm-1": 28, "speed_km_per_s": 3.2, "lifetime_ps": 25, "percent_of_heat": 1.4}, {"branch": 1, "at": "q = (0, 1/5, 1/5)", "equivalent_wavevectors": 4, "frequency_cm-1": 18, "speed_km_per_s": 2.5, "lifetime_ps": 37, "percent_of_heat": 1.2}, {"branch": 2, "at": "q = (0, 0, 1/5)", "equivalent_wavevectors": 2, "frequency_cm-1": 16, "speed_km_per_s": 2.8, "lifetime_ps": 58, "percent_of_heat": 1.2}, {"branch": 9, "at": "q = (0, 1/5, 2/5)", "equivalent_wavevectors": 4, "frequency_cm-1": 65, "speed_km_per_s": 4.2, "lifetime_ps": 16, "percent_of_heat": 1.2}], "heat_capacity_weighted_anharmonic_linewidth_percent_of_frequency": 1.2, "cubic_forces_at_classical_thermal_displacements_percent_of_harmonic": 16, "four_phonon_percent_of_heat_carrying_phonons_scattering": 8, "tunnelling_percent_of_conductivity": 4}, "measured": ["Measured on As2S3 (amorphous): thermal conductivity 0.163 W/(m K) (283 K).", "Measured on As2S3 (amorphous): thermal conductivity 0.1674 W/(m K) (298 K).", "Measured on As2S3 (amorphous): thermal conductivity 0.16 W/(m K) (283 K).", "Measured on As2S3 (amorphous): thermal conductivity 0.17 W/(m K) (300 K).", "Measured on As2S3 (amorphous, glass): thermal conductivity 0.17 W/(m K)."], "structure": {"cell": {"a": 4.28, "b": 9.634, "c": 12.196, "beta": 110.07}, "sites": [["As", "4e", 0.0992, 0.3075, 0.2342], ["As", "4e", 0.3762, 0.179, 0.0129], ["S", "4e", 0.0569, 0.7061, 0.1224], ["S", "4e", 0.1672, 0.1028, 0.1517], ["S", "4e", 0.3865, 0.6222, 0.9007]], "relaxed_in": "r²SCAN+rVV10", "starting_structure": "a measured one from the Crystallography Open Database"}, "ground_state": {"method": "r²SCAN+rVV10", "program": "dft", "energy_above_hull_meV_per_atom": 0, "magnetic_order": "none"}, "notes_on_the_results": {"notes": ["The direction of the lowest principal value lies along b.", "The conductivity would be 10% higher without four-phonon scattering, and 3% lower in the relaxation-time approximation.", "Our own correction for the longest sound waves, which phono3py's mesh samples poorly, gives 9% of the conductivity.", "Tunnelling isn't calculated again for the mean values without four-phonon scattering, with one isotope of each element and in grains, but is held at 0.12 W/(m K).", "By the fitted force constants, the lowest optical mode at Γ is 26 cm⁻¹, moving the atoms mostly along a, with 61% of its kinetic energy on As (33% on As1 and 27% on As2) and 39% on S (15% on S3 and 13% on S2); and the lowest mode of the waves that double the cell, at q = (0, 1/2, 0), is 19 cm⁻¹, moving the atoms mostly along a, with 61% of its kinetic energy on As (32% on As1 and 29% on As2) and 39% on S (14% on S3 and 13% on S2). Under 40 cm⁻¹ the fit can be off by tens of cm⁻¹, and can hide a weak instability.", "A separate calculation of its harmonic spectrum, by frozen waves, found no imaginary mode at its own wavevectors."]}, "run_times": {"this_property": ["Drawing of randomly displaced supercells: 2 s on 4 vCPUs (AMD EPYC).", "r²SCAN+rVV10 single point, 74 runs: from 13 s (80 atoms, 4 k-points) to 66 s (100 atoms, 12 k-points) on 16 vCPUs (AMD EPYC), summing to 27 min.", "r²SCAN DFPT permittivity and Born charges with their ground state (20 atoms, 45 k-points, further k-points of its own for the field's response): 67 s on 16 vCPUs (AMD EPYC).", "phono3py and FourPhonon, phonon Boltzmann transport with three-phonon scattering and randomly sampled four-phonon processes, after a fit of force constants to given forces (20 atoms, 325 three-phonon q-points): 3.9 min on 16 vCPUs (AMD EPYC).", "Together these used 8.7 vCPU-hours."]}}